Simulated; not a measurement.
{"material": "amorphous SiO₂/largely crystalline HfO₂ with an oxide layer of 50% Rb and 50% Sr, at 10.9×10¹⁴ cations/cm²", "family": "thinner and thicker dipole layers between amorphous silica and largely crystalline hafnia", "design": {"dopant": "Rb", "codopant": "Sr", "share": 50, "cations": 12}, "added_cations_1e14_per_cm2": {"Rb": 5.44, "Sr": 5.44}, "method": "Learned potentials made this structure. NEP89 quenched the two films, and PET-MAD relaxed them, and then, with every mass set to 25 u, melted the middle of the stack at 5000 K, held it at 3200 K for 4.5 ps, cooled it to 1400 K in 9 ps and then to 100 K, and relaxed it. r²SCAN at 500 eV (PAW, Γ point, dipole correction) then relaxed it for up to 12 steps, towards 0.12 eV/Å. Atoms tagged 0 stayed where the potentials put them, and those tagged 2 moved as one body. The undoped stacks' and crystalline oxides' values were calculated beforehand in the DFT code, with the same PAW files. A threshold shift is the vacuum step of a blank, which is the same stack with a layer of HfO₂, less this stack's. The blank's layer has as many cations as this one. What HSE06 adds to the blank is taken from a blank with eight. No cell was tested for whether bonds still join the silica to the hafnia.", "check_against_measurements": "At this dose the method failed its check. With La, Al and Y, mean shifts from the blank were 0.37 V off, where predicting no shift gives 0.29, though the three came out in the measured order. From the stack with no layer, which wasn't the check's zero, they were 0.20 V off. The measured values were interpolated or scaled from other doses, and the other elements and quantities are unchecked at this one. No measured shift was compared for Rb. Measured with Sr alone, in other stacks: the most negative of five caps of unknown dose (Kirsch et al., Applied Physics Letters, 2008), whose shifts were 0.25 to 0.6 V in size (Sivasubramani et al., VLSI Symposium 2007).", "limits": "There is no silicon channel, gate metal or fixed charge, and the layer was put at the interface by hand. The potentials have no explicit long-range electrostatics. PET-MAD's energies favour large dipoles more than r²SCAN's do, so it probably exaggerates differences between layers. The slab's free faces can set its gap. The melt's height is fixed by an assumed volume for each oxide, which the added thickness mostly repeats.", "note": "This is one small glass. Its step scatters from glass to glass by 0.6 to 1.2 V, depending on the layer, so only the mean of many is a prediction. A state's shares are as the DFT code divides it among the atoms, and another division would give other shares.", "zero_of_the_shifts": "The blank only adds HfO₂ to HfO₂, which should shift nothing, yet its vacuum step lies 0.41 ± 0.05 V from that of the stack with no layer, for an unknown cause. So the zero of these shifts is unsure by about that much, and those from the blank were mostly more negative than the measured ones.", "threshold_shift_of_all_cells_V": {"mean": -2.36, "standard_error": 0.113, "cells": 120, "mean_from_the_stack_with_no_layer": -1.944}, "r2SCAN": {"vacuum_step_hafnia_less_silica_eV": 0.609, "slab_gap_eV": 3.276, "highest_filled_state_shares": {"O": 0.93, "Si": 0.0, "Hf": 0.04, "Sr": 0.02, "Rb": 0.01}, "lowest_empty_state_shares": {"O": 0.55, "Si": 0.18, "Hf": 0.01, "Sr": 0.1, "Rb": 0.17}, "threshold_shift_V": -2.326, "largest_force_left_eV_per_angstrom": 0.244, "dopants": {"Rb": {"effective_coordination_number": 6.35, "oxygen_bond_angstrom": 2.997, "share_of_its_oxygens_on_Si": 0.7, "share_of_its_oxygens_on_Hf": 0.3}, "Sr": {"effective_coordination_number": 5.36, "oxygen_bond_angstrom": 2.523, "share_of_its_oxygens_on_Si": 0.27, "share_of_its_oxygens_on_Hf": 0.73}}, "Si_O_Si_bridges": 45, "oxygens_on_one_Si": 6, "O_O_bonds": 0}, "structure_from_the_learned_potentials": {"cell_angstrom": [10.5, 10.5, 30.0], "elements": "O O Si O O O O O O Si Si Si Si O O Si O Si O O O Si Si O O Si O O Si O O O O Si O Si Si O O Si O O O O O O O O Si O O O Si O O O O Si Si Si Si O Si Si O O O O O Si O O Hf O O Hf O Hf Hf O O O Hf Hf O O Hf O Hf O Hf O O O Hf O Hf O O O O O Hf O O O O O O O O O O O O O O O O Hf O O Hf Hf O O O Hf O O Hf Hf O O O Hf O O Hf Hf O Hf Hf Hf O O O O Sr Sr O Rb Rb O O Rb O Rb Sr Sr Sr Rb Rb Sr O", "tags": "110010010100100011101110111010101001111001101001011001010110000100111010212121212121211122222212111112212222111211112111111211222211222212212122111111111111111111111", "positions_angstrom": [[0.068, 2.8, 12.564], [4.458, 8.389, 9.665], [0.344, 5.976, 5.968], [9.718, 9.804, 5.157], [7.601, 0.762, 11.777], [4.152, 6.838, 7.655], [7.251, 0.693, 5.041], [9.774, 4.661, 10.81], [0.529, 8.757, 7.276], [7.089, 9.927, 11.066], [0.458, 9.596, 8.648], [3.5, 6.407, 6.228], [6.01, 5.677, 11.788], [6.832, 5.11, 6.518], [0.654, 3.058, 7.7], [5.507, 4.121, 6.387], [6.898, 10.239, 9.514], [9.595, 8.334, 10.925], [7.866, 5.388, 8.931], [6.113, 8.684, 7.661], [1.543, 2.544, 10.028], [5.333, 3.584, 9.543], [8.659, 5.742, 10.29], [4.323, 5.068, 5.771], [10.492, 8.041, 12.178], [2.178, 9.925, 10.972], [5.981, 5.12, 13.252], [5.189, 3.599, 7.895], [0.416, 2.08, 8.999], [5.562, 2.706, 5.515], [7.581, 6.058, 11.437], [8.28, 10.356, 7.244], [8.083, 3.178, 12.036], [6.818, 10.139, 7.928], [4.544, 0.043, 5.125], [2.884, 2.162, 10.826], [1.454, 2.768, 13.508], [5.634, 9.554, 11.739], [9.761, 9.442, 9.71], [5.759, 1.071, 5.678], [3.595, 9.379, 7.275], [5.033, 7.017, 11.864], [3.884, 3.13, 10.052], [9.48, 6.137, 6.898], [1.649, 4.152, 14.291], [8.721, 3.647, 7.249], [3.735, 7.748, 5.266], [1.767, 9.166, 9.572], [0.486, 8.895, 5.641], [9.604, 2.229, 9.969], [9.563, 7.011, 9.948], [1.92, 6.02, 6.446], [4.563, 8.34, 8.079], [6.449, 2.552, 10.106], [1.916, 9.595, 5.197], [5.501, 4.981, 10.379], [0.292, 7.362, 5.072], [4.589, 8.411, 11.252], [6.801, 2.206, 11.69], [8.717, 0.44, 5.773], [3.476, 9.358, 5.647], [0.119, 4.393, 5.49], [10.071, 3.192, 6.484], [9.558, 3.128, 11.349], [9.642, 1.796, 5.771], [0.574, 0.648, 8.272], [3.134, 8.837, 11.85], [3.339, 0.609, 10.641], [2.708, 2.579, 12.39], [8.234, 5.179, 7.386], [8.075, 8.729, 11.445], [5.866, 0.78, 7.274], [6.574, 5.921, 23.432], [6.634, 5.724, 21.33], [4.826, 7.035, 23.141], [6.797, 7.037, 18.806], [6.573, 4.548, 24.904], [4.9, 9.477, 20.913], [1.327, 3.258, 24.532], [9.894, 4.928, 16.629], [3.076, 4.549, 24.903], [6.005, 8.638, 17.771], [8.326, 8.508, 24.528], [3.049, 1.567, 19.404], [1.328, 9.763, 22.945], [1.606, 2.995, 19.339], [8.331, 4.334, 20.826], [4.762, 0.19, 19.345], [3.074, 5.921, 23.43], [3.075, 9.798, 24.904], [10.076, 0.675, 23.428], [10.075, 4.551, 24.905], [3.076, 2.108, 24.959], [6.576, 7.358, 24.957], [1.388, 9.565, 20.912], [1.327, 4.512, 22.948], [9.7, 6.557, 17.793], [9.997, 5.662, 21.371], [10.119, 3.223, 20.84], [3.127, 8.486, 20.591], [10.138, 0.418, 21.313], [8.324, 4.513, 22.949], [8.326, 3.257, 24.532], [8.587, 8.071, 19.007], [10.076, 2.11, 24.956], [3.075, 7.357, 24.955], [4.826, 1.786, 23.142], [10.076, 7.36, 24.956], [10.077, 1.531, 17.498], [3.044, 0.565, 21.305], [10.294, 8.141, 16.728], [8.324, 9.762, 22.944], [8.247, 2.743, 19.315], [0.875, 5.843, 18.933], [6.431, 1.267, 17.638], [3.204, 1.248, 17.424], [8.325, 7.037, 23.14], [6.529, 8.371, 20.566], [8.264, 5.423, 19.14], [6.494, 1.626, 19.666], [5.152, 5.797, 19.063], [6.437, 0.425, 21.332], [10.024, 1.617, 19.55], [6.575, 0.672, 23.432], [1.121, 0.157, 11.829], [1.28, 0.225, 19.264], [10.075, 9.801, 24.898], [1.327, 8.508, 24.528], [4.825, 9.759, 22.947], [1.327, 1.789, 23.141], [8.546, 9.216, 20.778], [1.084, 4.685, 20.619], [4.826, 4.51, 22.946], [6.576, 2.108, 24.958], [6.576, 9.799, 24.903], [4.826, 8.505, 24.53], [10.348, 8.381, 20.855], [8.325, 1.788, 23.14], [3.075, 0.672, 23.432], [5.015, 4.6, 20.739], [1.325, 7.038, 23.14], [4.751, 10.227, 17.19], [10.074, 5.923, 23.432], [4.826, 3.257, 24.53], [5.149, 10.25, 15.279], [5.559, 2.159, 12.642], [3.261, 8.868, 17.133], [4.581, 2.866, 19.634], [4.016, 0.477, 13.412], [1.295, 10.182, 16.858], [6.569, 3.238, 21.01], [9.758, 10.498, 13.556], [8.839, 5.618, 14.048], [8.361, 0.242, 19.498], [3.044, 5.315, 21.094], [4.568, 3.522, 14.725], [1.536, 1.542, 14.558], [5.695, 7.477, 15.151], [7.902, 3.806, 17.294], [8.18, 9.856, 17.32], [1.127, 3.258, 16.728], [1.64, 6.968, 14.019], [1.902, 5.715, 9.631], [3.05, 7.027, 18.715], [7.609, 6.498, 16.987]]}, "structure_after_r2SCAN": {"cell_angstrom": [10.5, 10.5, 30.0], "elements": "O O Si O O O O O O Si Si Si Si O O Si O Si O O O Si Si O O Si O O Si O O O O Si O Si Si O O Si O O O O O O O O Si O O O Si O O O O Si Si Si Si O Si Si O O O O O Si O O Hf O O Hf O Hf Hf O O O Hf Hf O O Hf O Hf O Hf O O O Hf O Hf O O O O O Hf O O O O O O O O O O O O O O O O Hf O O Hf Hf O O O Hf O O Hf Hf O O O Hf O O Hf Hf O Hf Hf Hf O O O O Sr Sr O Rb Rb O O Rb O Rb Sr Sr Sr Rb Rb Sr O", "tags": "110010010100100011101110111010101001111001101001011001010110000100111010212121212121211122222212111112212222111211112111111211222211222212212122111111111111111111111", "positions_angstrom": [[0.19, 2.996, 12.408], [4.438, 8.416, 9.664], [0.344, 5.976, 5.968], [9.718, 9.804, 5.157], [7.564, 0.784, 11.748], [4.152, 6.838, 7.655], [7.251, 0.693, 5.041], [9.663, 4.752, 10.726], [0.529, 8.757, 7.276], [7.053, 9.94, 11.077], [0.458, 9.596, 8.648], [3.5, 6.407, 6.228], [5.881, 5.644, 11.819], [6.832, 5.11, 6.518], [0.654, 3.058, 7.7], [5.507, 4.121, 6.387], [6.87, 10.228, 9.517], [9.555, 8.356, 10.834], [7.744, 5.366, 8.893], [6.113, 8.684, 7.661], [1.574, 2.519, 9.984], [5.357, 3.562, 9.526], [8.511, 5.788, 10.243], [4.323, 5.068, 5.771], [10.549, 7.95, 11.974], [2.106, 9.882, 10.999], [5.928, 5.158, 13.303], [5.189, 3.599, 7.895], [0.419, 2.087, 8.991], [5.562, 2.706, 5.515], [7.413, 6.08, 11.367], [8.28, 10.356, 7.244], [8.146, 3.16, 12.099], [6.818, 10.139, 7.928], [4.544, 0.043, 5.125], [2.916, 2.116, 10.743], [1.578, 2.976, 13.332], [5.615, 9.516, 11.751], [9.713, 9.48, 9.651], [5.759, 1.071, 5.678], [3.595, 9.379, 7.275], [4.903, 6.987, 11.845], [3.986, 2.848, 9.86], [9.48, 6.137, 6.898], [1.799, 4.383, 14.052], [8.721, 3.647, 7.249], [3.735, 7.748, 5.266], [1.736, 9.131, 9.578], [0.486, 8.895, 5.641], [9.613, 2.288, 9.951], [9.331, 7.087, 9.834], [1.92, 6.02, 6.446], [4.563, 8.34, 8.079], [6.58, 2.661, 10.094], [1.916, 9.595, 5.197], [5.312, 4.916, 10.446], [0.292, 7.362, 5.072], [4.534, 8.409, 11.254], [6.838, 2.263, 11.684], [8.717, 0.44, 5.773], [3.476, 9.358, 5.647], [0.119, 4.393, 5.49], [10.071, 3.192, 6.484], [9.56, 3.231, 11.305], [9.642, 1.796, 5.771], [0.574, 0.648, 8.272], [3.078, 8.811, 11.87], [3.287, 0.532, 10.706], [2.814, 2.726, 12.231], [8.234, 5.179, 7.386], [8.099, 8.794, 11.486], [5.866, 0.78, 7.274], [6.478, 6.568, 22.723], [6.533, 6.36, 20.493], [4.729, 7.681, 22.432], [6.66, 7.49, 18.61], [6.476, 5.195, 24.196], [4.945, 10.008, 20.194], [1.23, 3.904, 23.824], [9.693, 5.754, 15.903], [2.98, 5.195, 24.194], [5.325, 9.039, 17.953], [8.229, 9.154, 23.819], [2.942, 2.187, 18.771], [1.231, 10.409, 22.237], [1.734, 3.772, 18.736], [8.259, 4.886, 20.136], [4.665, 0.875, 18.753], [2.978, 6.568, 22.721], [2.978, 10.445, 24.195], [9.979, 1.321, 22.719], [9.979, 5.197, 24.196], [2.979, 2.754, 24.25], [6.479, 8.004, 24.248], [1.326, 10.239, 20.23], [1.23, 5.159, 22.24], [9.457, 7.228, 17.227], [9.868, 6.271, 20.638], [10.064, 3.821, 20.09], [3.058, 9.194, 19.916], [10.003, 1.027, 20.631], [8.227, 5.159, 22.241], [8.229, 3.904, 23.823], [8.408, 8.611, 18.515], [9.979, 2.756, 24.248], [2.978, 8.004, 24.246], [4.729, 2.433, 22.433], [9.979, 8.007, 24.247], [10.01, 2.522, 16.862], [2.88, 1.29, 20.619], [9.966, 8.829, 16.083], [8.227, 10.409, 22.235], [8.102, 3.313, 18.703], [0.785, 6.402, 18.181], [6.316, 1.958, 16.991], [3.156, 1.677, 16.806], [8.228, 7.684, 22.432], [6.595, 8.915, 20.249], [8.144, 5.921, 18.397], [6.328, 2.282, 18.993], [5.0, 6.238, 18.355], [6.407, 1.018, 20.606], [9.84, 2.189, 18.866], [6.478, 1.318, 22.723], [0.991, 0.115, 11.774], [1.144, 0.947, 18.594], [9.978, 10.447, 24.189], [1.23, 9.154, 23.82], [4.728, 10.406, 22.238], [1.23, 2.436, 22.432], [8.525, 9.879, 20.137], [1.01, 5.32, 19.966], [4.73, 5.157, 22.238], [6.48, 2.754, 24.249], [6.479, 10.445, 24.194], [4.729, 9.152, 23.822], [10.341, 9.019, 20.097], [8.228, 2.435, 22.432], [2.978, 1.318, 22.724], [4.876, 5.136, 20.06], [1.228, 7.684, 22.431], [4.481, 10.57, 16.796], [9.978, 6.569, 22.724], [4.73, 3.903, 23.821], [5.506, 10.321, 15.137], [5.572, 2.208, 12.6], [2.986, 9.332, 16.287], [4.52, 3.467, 18.933], [4.027, 0.584, 13.4], [1.059, 10.861, 16.28], [6.462, 3.849, 20.406], [9.659, 10.833, 13.477], [8.35, 6.99, 13.903], [8.334, 0.766, 18.684], [2.956, 6.011, 20.418], [4.682, 3.483, 15.021], [1.634, 1.676, 14.26], [5.08, 7.446, 15.152], [8.015, 4.059, 16.517], [7.679, 10.079, 16.63], [1.038, 4.304, 16.414], [1.32, 7.396, 14.287], [1.89, 5.892, 10.7], [3.006, 7.611, 18.194], [7.372, 7.498, 16.539]]}, "run_times": ["melt and quench of 2 cells with the learned potential PET-MAD, 64 runs (165 atoms): 2,137 to 5,387 s each on 4 vCPUs (AMD EPYC, Intel Xeon).", "r²SCAN relaxation, 121 runs (165 atoms): 129 to 1,321 s each on 16 vCPUs (AMD EPYC, Intel Xeon).", "HSE06 single point, 4 runs (165 atoms): 450 to 978 s each on 16 vCPUs (AMD EPYC, Intel Xeon)."]}